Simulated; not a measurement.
{"formula": "Cu2CdSiSe4", "space_group": "I-42m", "property": "Seebeck coefficient against doping and temperature", "of": {"carriers": "electrons"}, "method": {"name": "Boltzmann equation at a constant relaxation time, on HSE06's bands with spin–orbit coupling, as our own script fitted them to its levels and r²SCAN's", "program": "The DFT code and BoltzTraP2 26.3.1", "known_error": "In our tests on 16 doped crystals with gaps under 1 eV in r²SCAN, it missed 66 measured coefficients by 20 μV/K in the median, and nine in ten by under 70."}, "notes": ["BoltzTraP2 interpolated the bands from 163 k-points that symmetry leaves distinct, and misses further points near the edges by about 1 meV.", "Each mass is that of one parabolic band with as many electrons and the same conductivity or Seebeck coefficient.", "The values without an axis are for grains of all orientations side by side.", "While one sign of carrier conducts, the coefficient depends on how the relaxation time changes with energy, and not on its length. The second set of values has scattering in proportion to the density of states, which in doped crystals missed measurements by more, nearly always falling short, and sometimes had the wrong sign.", "Doping only moves the Fermi level in the static crystal's bands, which is crude at 10²¹ per cm³. Phonon drag and polarons are left out, and whether the crystal can be so doped or so heated isn't calculated.", "The remaining notes are on the crystal's structure and ground state.", "r²SCAN puts Cu's and Ag's filled d levels too high, so such a compound's gap is typically 0.6 to 1.1 eV too narrow, and can close."], "caution": "Some of these results are doubtful; see the notes after them.", "values": {"net_doping_per_cm3": [1e+18, 1e+19, 1e+20, 1e+21], "seebeck_coefficient_microvolt_per_K": {"300 K": [-243, -88, -24, null], "600 K": [-334, -155, -51, null], "900 K": [-392, -206, -83, null]}, "seebeck_coefficient_with_scattering_by_density_of_states_microvolt_per_K": {"300 K": [-192, -53, -4, null], "600 K": [-277, -104, -7, null], "900 K": [-329, -144, -14, null]}, "seebeck_coefficient_by_axis_microvolt_per_K": {"a": {"300 K": [-244, -89, -25, null], "600 K": [-335, -156, -53, null], "900 K": [-394, -207, -86, null]}, "c": {"300 K": [-242, -87, -23, null], "600 K": [-332, -153, -48, null], "900 K": [-389, -202, -77, null]}}, "conductivity_over_relaxation_time_1e18_per_ohm_m_s": {"300 K": [0.19, 1.7, 12, null], "600 K": [0.17, 1.6, 12, null], "900 K": [0.16, 1.5, 11, null]}, "conductivity_over_relaxation_time_by_axis_1e18_per_ohm_m_s": {"a": {"300 K": [0.19, 1.8, 12, null], "600 K": [0.18, 1.7, 12, null], "900 K": [0.16, 1.6, 12, null]}, "c": {"300 K": [0.19, 1.7, 11, null], "600 K": [0.17, 1.6, 11, null], "900 K": [0.15, 1.5, 10, null]}}, "undoped_seebeck_coefficient_microvolt_per_K": {"900 K": -532}, "undoped_seebeck_coefficient_with_scattering_by_density_of_states_microvolt_per_K": {"900 K": -798}, "undoped_seebeck_coefficient_by_axis_microvolt_per_K": {"a": {"900 K": -533}, "c": {"900 K": -529}}, "undoped_conductivity_over_relaxation_time_1e18_per_ohm_m_s": {"900 K": 0.00072}, "undoped_conductivity_over_relaxation_time_by_axis_1e18_per_ohm_m_s": {"a": {"900 K": 0.00073}, "c": {"900 K": 0.00069}}, "undoped_carriers_of_each_sign_per_cm3": {"900 K": 3700000000000000.0}, "fermi_level_above_the_conduction_band_bottom_eV": {"300 K": [0.0, 0.11, 0.43, null], "600 K": [-0.07, 0.09, 0.42, null], "900 K": [-0.16, 0.05, 0.4, null]}, "conductivity_mass_in_electron_masses": {"300 K": [0.15, 0.16, 0.23, null], "600 K": [0.16, 0.17, 0.24, null], "900 K": [0.18, 0.18, 0.25, null]}, "seebeck_mass_in_electron_masses": {"300 K": [0.14, 0.14, 0.17, null], "600 K": [0.14, 0.15, 0.19, null], "900 K": [0.15, 0.16, 0.21, null]}, "highest_power_factor_over_relaxation_time_1e10_W_per_m_K2_s": {"300 K": 1.5, "600 K": 4.0, "900 K": 9.8}, "doping_at_that_power_factor_per_cm3": {"300 K": 4e+18, "600 K": 1e+19, "900 K": 2e+20}, "seebeck_coefficient_at_that_power_factor_microvolt_per_K": {"300 K": -136, "600 K": -135, "900 K": -78}, "with_a_coefficient_of_at_least_100_microvolt_per_K": {"highest_power_factor_over_relaxation_time_1e10_W_per_m_K2_s": {"900 K": 7.4}, "doping_at_that_power_factor_per_cm3": {"900 K": 6e+19}, "seebeck_coefficient_at_that_power_factor_microvolt_per_K": {"900 K": -100}}, "gap_of_these_bands_eV": 1.45}, "structure": {"cell": {"a": 5.733, "c": 10.897}, "sites": [["Cu", "4d", 0, 0.5, 0.25], ["Cd", "2a", 0, 0, 0], ["Si", "2b", 0, 0, 0.5], ["Se", "8i", 0.2229, 0.2229, 0.3687]], "relaxed_in": "r²SCAN", "starting_structure": "a calculated one from the Alexandria database"}, "ground_state": {"method": "r²SCAN", "program": "dft", "energy_above_hull_meV_per_atom": 0, "magnetic_order": "none"}, "notes_on_the_results": {"notes": ["The bands are r²SCAN's, corrected by a fit to HSE06's own levels at 48 k-points. Near the edges the fit misses a point that is left out of it by about 8 meV, on average.", "The bands have a gap of 1.45 eV, against a gap of 0.71 eV in r²SCAN with spin–orbit coupling.", "Within 0.3 eV of their bottom, the conduction bands have minima at Γ (one valley).", "The undoped values hang on the gap, and the coefficient above all on the assumption that electrons and holes have the same relaxation time. At 900 K they hold only for a perfect crystal, since a real one's defects can outnumber so few carriers. At 900 K the coefficient can be tens of μV/K off, since the sums count no state over 18 kT from the Fermi level. At 300 and 600 K the gap is too wide for the sums to give them.", "A null Seebeck coefficient at one doping is where the Fermi level would lie over 0.5 eV beyond the gap, which wasn't calculated.", "The highest power factor is sought among the dopings of 10¹⁷ to 10²¹ per cm³ that give the coefficient the carriers' own sign, and leave the Fermi level within 0.5 eV of the gap. At 900 K it is still rising at one of those limits. At 900 K its coefficient is under 100 μV/K in size, so the carriers' own conduction of heat would leave a poor thermoelectric."]}, "run_times": {"this_property": ["r²SCAN+SOC single point with band energies, 4 runs (8 atoms, 5×5×5 k-mesh): from 12 s (bands at 16 k-points) to 34 s (bands at 59 k-points) on 16 vCPUs (AMD EPYC), summing to 94 s.", "r²SCAN+SOC single point with band energies, 2 runs (8 atoms, 5×5×5 k-mesh): 31 s (bands at 6 k-points) and 31 s (bands at 7 k-points) on 4 vCPUs (AMD EPYC).", "Gaussian-process model of a hybrid's correction to the bands, 4 runs: 1 to 2 s each on 4 vCPUs (AMD EPYC), summing to 6 s.", "HSE06+SOC single point with band energies, 3 runs (8 atoms, 3×3×3 k-mesh, light settings): from 79 s (bands at 12 k-points) to 2.8 min (bands at 18 k-points) on 16 vCPUs (AMD EPYC), summing to 5.9 min.", "BoltzTraP2, band interpolation and Boltzmann transport (8 atoms, 10 bands, 163 irreducible k-points): 8 s on 4 vCPUs (AMD EPYC).", "BoltzTraP2, band interpolation and search for valleys (8 atoms, 10 bands, 163 irreducible k-points): 7 s on 4 vCPUs (AMD EPYC).", "Together these used 2.1 vCPU-hours."]}}